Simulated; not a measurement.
{"formula": "Cs2Ti2S9", "space_group": "R3", "property": "effective masses", "method": {"name": "r²SCAN+rVV10 without spin–orbit coupling or phonons, as the bare bands' conductivity masses, averaged over each edge's carriers at 300 K", "program": "The DFT code and BoltzTraP2 26.3.1", "known_error": "In our tests against HSE06 with spin–orbit coupling, r²SCAN's mean masses were 8% off for the electrons of 12 semiconductors and 13% off for the holes of nine, which were mostly too light."}, "notes": ["A carrier's mass is the harmonic mean over directions.", "The distance to the next band is the least at one k-point, among the states within 0.1 eV of the edge.", "Values are capped at 50 mₑ. A heavier mass is only rough, and the interpolation's noise can make it far too light.", "Coordinates of k are in the reciprocal axes of the conventional cell.", "The remaining notes are on the crystal's structure and ground state.", "The gap in r²SCAN+rVV10 is typically 20 to 30% too narrow, by our tests."], "values": {"electron_mass_mₑ": 2.8, "electron_masses_by_direction_mₑ": {"in the ab plane": 16, "along c": 1.1}, "electron_density_of_states_mass_mₑ": 4.0, "effective_density_of_conduction_states_at_300_K_per_cm3": 2e+20, "conduction_bottom_at": "Γ", "distance_to_the_next_conduction_band_eV": 0.09, "hole_mass_mₑ": 1.7, "hole_masses_by_direction_mₑ": {"in the ab plane": "over 50", "along c": 0.58}, "hole_density_of_states_mass_mₑ": 8.2, "effective_density_of_valence_states_at_300_K_per_cm3": 5.9e+20, "valence_top_at": "zone-boundary point k = (0, 0.5, 1)", "distance_to_the_next_valence_band_eV": 0.09}, "structure": {"cell": {"a": 13.528, "c": 19.827}, "sites": [["Cs", "3a", 0, 0, 0], ["Cs", "3a", 0, 0, 0.2342], ["Cs", "3a", 0, 0, 0.5725], ["Cs", "9b", 0.0158, 0.642, 0.4328], ["Ti", "9b", 0.0199, 0.3786, 0.8827], ["Ti", "9b", 0.0201, 0.3418, 0.0455], ["S", "9b", 0.0091, 0.1781, 0.7118], ["S", "9b", 0.0161, 0.4815, 0.6172], ["S", "9b", 0.0244, 0.2013, 0.8792], ["S", "9b", 0.0397, 0.4674, 0.302], ["S", "9b", 0.0573, 0.2453, 0.4693], ["S", "9b", 0.0738, 0.5226, 0.9672], ["S", "9b", 0.1373, 0.4684, 0.7871], ["S", "9b", 0.1603, 0.7755, 0.2352], ["S", "9b", 0.1815, 0.0625, 0.4072]], "relaxed_in": "r²SCAN+rVV10", "starting_structure": "a measured one from the Crystallography Open Database"}, "ground_state": {"method": "r²SCAN+rVV10", "program": "dft", "energy_above_hull_meV_per_atom": 4, "magnetic_order": "none"}, "notes_on_the_results": {"notes": ["The valence band comes within 0.02 eV of its top at Γ too.", "Holes, whose edge lies at the zone-boundary point k = (0, 0.5, 1): 450 mₑ in the ab plane and 0.58 along c, with a harmonic mean of 1.73. Their band comes within 0.02 eV of that edge at Γ, where the gap counts as direct. Their density-of-states mass, with all bands and valleys, is 8.20 mₑ. At the edge's own wavevector, the next band lies 0.25 eV lower. Among the states within 0.1 eV of the edge, that vertical distance falls to about 0.09 eV."]}, "run_times": {"this_property": ["r²SCAN+rVV10 single point with band energies, 7 runs (39 atoms, 3×3×3 k-mesh): from 11 s (bands at 1 k-point) to 4.0 min (bands at 320 k-points) on 16 vCPUs (AMD EPYC), summing to 15 min.", "BoltzTraP2, band interpolation and Boltzmann transport (39 atoms, 9 bands, 620 irreducible k-points): 8 s on 4 vCPUs (Intel Xeon).", "Together these used 4.0 vCPU-hours."]}}